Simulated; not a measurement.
{"material": "amorphous SiO₂/largely crystalline HfO₂ with an oxide layer of 75% Sn and 25% Ti", "family": "dipole layers between amorphous silica and largely crystalline hafnia", "design": {"dopant": "Ti", "codopant": "Sn", "share": 75}, "added_cations_1e14_per_cm2": {"Sn": 5.44, "Ti": 1.81}, "method": "Learned potentials made this structure. NEP89 quenched the two films, and PET-MAD relaxed them, and then, with every mass set to 25 u, melted the middle of the stack at 5000 K, held it at 3200 K for 4.5 ps, cooled it to 1400 K in 9 ps and then to 100 K, and relaxed it. r²SCAN at 500 eV (PAW, Γ point, dipole correction) then relaxed it for up to 12 steps, towards 0.12 eV/Å. Atoms tagged 0 stayed where the potentials put them, and those tagged 2 moved as one body. The undoped stacks' and crystalline oxides' values were calculated beforehand in the DFT code, with the same PAW files. A threshold shift is the vacuum step of a blank, which is the same stack with a layer of HfO₂, less this stack's.", "check_against_measurements": "This method missed its check: for six elements, differences between mean shifts were 0.32 V off, where 0.25 was allowed and predicting no change gives 0.44. That supports a large change's direction, and not its size. The other quantities are unchecked. No measured shift was compared for Sn. Measured with Ti alone, in other stacks: about +0.25 V for 1 nm of its oxide (Maeng et al., Applied Physics Letters 96, 082905, 2010).", "limits": "There is no silicon channel, gate metal or fixed charge, and the layer was put at the interface by hand. The potentials have no explicit long-range electrostatics. PET-MAD's energies favour large dipoles more than r²SCAN's do, so it probably exaggerates differences between layers. The slab's free faces can set its gap. The melt's height is fixed by an assumed volume for each oxide, which the added thickness mostly repeats.", "note": "This is one small glass. Its step scatters from glass to glass by 0.6 to 1.2 V, depending on the layer, so only the mean of many is a prediction. A state's shares are as the DFT code divides it among the atoms, and another division would give other shares.", "zero_of_the_shifts": "The blank only adds HfO₂ to HfO₂, which should shift nothing, yet its vacuum step lies 0.26 ± 0.05 V from that of the stack with no layer, for an unknown cause. So the zero of these shifts is unsure by about that much, and those from the blank were mostly more negative than the measured ones. This layer's mean shift is negative from the blank and positive from the stack with no layer, so the calculation doesn't show which way it moves a threshold.", "threshold_shift_of_all_cells_V": {"mean": -0.177, "standard_error": 0.064, "cells": 120, "mean_from_the_stack_with_no_layer": 0.059}, "r2SCAN": {"vacuum_step_hafnia_less_silica_eV": -0.438, "slab_gap_eV": 2.22, "highest_filled_state_shares": {"O": 0.95, "Si": 0.0, "Hf": 0.05, "Sn": 0.0, "Ti": 0.0}, "lowest_empty_state_shares": {"O": 0.37, "Si": 0.02, "Hf": 0.01, "Sn": 0.22, "Ti": 0.38}, "threshold_shift_V": -1.112, "largest_force_left_eV_per_angstrom": 0.047, "dopants": {"Sn": {"effective_coordination_number": 5.22, "oxygen_bond_angstrom": 2.054, "share_of_its_oxygens_on_Si": 0.32, "share_of_its_oxygens_on_Hf": 0.52}, "Ti": {"effective_coordination_number": 4.19, "oxygen_bond_angstrom": 1.881, "share_of_its_oxygens_on_Si": 0.4, "share_of_its_oxygens_on_Hf": 0.3}}, "Si_O_Si_bridges": 43, "oxygens_on_one_Si": 10, "O_O_bonds": 0}, "structure_from_the_learned_potentials": {"cell_angstrom": [10.5, 10.5, 29.0], "elements": "O O Si O O O O O O O Si O O O Si Si O O Si Si O O Si Si O O Si O Si Si O Si Si Si Si Si O Si Si O Si O Si O O O O O Si O O O O O O Si O O O O O O O Si O O Si O O O O O Hf O O Hf O O O O O Hf Hf Hf O Hf O O O O Hf O O O Hf O O Hf Hf O O O O O O O Hf O O O Hf Hf Hf O O O O O O O O Hf O O O Hf Hf Hf O Hf O Hf O O Hf O O O O Hf Hf Hf O O O Sn O O O Ti O O O Ti O O Sn O O O O Sn O O Sn Sn Sn O", "tags": "010111010010110100001001011111000111000000000101000011110111110111111000211212212211112222212211112211211212211121122121221121121222211211221221111111111111111111111111", "positions_angstrom": [[8.918, 8.432, 8.193], [4.431, 7.523, 16.791], [9.775, 1.052, 6.959], [8.093, 10.188, 9.86], [9.4, 8.131, 10.839], [5.773, 0.238, 10.773], [4.837, 8.443, 7.791], [8.018, 4.953, 13.792], [6.283, 1.078, 8.407], [0.777, 1.049, 6.372], [6.403, 7.78, 11.52], [5.702, 6.305, 5.363], [0.641, 0.329, 10.85], [4.604, 6.437, 9.709], [7.134, 6.383, 6.235], [0.822, 10.235, 12.357], [3.78, 4.45, 5.108], [2.109, 9.531, 5.247], [1.842, 8.138, 6.089], [5.511, 2.351, 7.761], [6.402, 6.322, 12.187], [2.535, 3.349, 7.062], [4.111, 5.93, 5.758], [8.557, 3.381, 10.236], [6.579, 3.515, 7.539], [4.138, 6.192, 13.779], [0.336, 1.525, 9.832], [2.566, 4.57, 9.331], [6.984, 4.842, 12.558], [8.387, 8.622, 9.671], [4.159, 5.885, 7.382], [8.142, 3.76, 7.261], [2.794, 3.078, 8.631], [0.966, 4.99, 15.2], [9.048, 8.46, 12.406], [8.746, 6.24, 14.44], [8.94, 2.442, 6.66], [2.239, 0.499, 5.945], [9.228, 8.556, 6.603], [8.087, 7.658, 5.833], [5.133, 6.892, 8.226], [8.111, 5.044, 6.236], [3.501, 2.99, 5.797], [4.367, 2.756, 8.83], [4.866, 2.257, 6.287], [10.031, 2.76, 10.547], [2.849, 6.98, 5.44], [7.914, 4.403, 11.311], [3.508, 9.333, 8.12], [3.264, 0.193, 7.226], [6.653, 6.576, 7.777], [2.259, 8.384, 7.658], [6.979, 7.84, 10.005], [9.834, 9.769, 12.871], [1.693, 5.483, 13.783], [4.431, 9.902, 11.047], [0.204, 7.961, 6.145], [9.449, 7.187, 13.314], [7.504, 2.174, 10.347], [2.736, 6.145, 11.631], [4.928, 8.427, 11.581], [3.437, 3.171, 14.16], [8.663, 4.085, 8.772], [6.936, 0.782, 9.84], [3.538, 9.743, 9.698], [9.95, 5.618, 15.305], [3.484, 5.419, 10.364], [1.77, 2.034, 9.269], [7.56, 7.114, 15.165], [9.102, 10.183, 6.35], [2.8, 1.732, 5.014], [9.939, 0.973, 8.579], [10.348, 8.007, 23.559], [4.065, 8.539, 14.31], [10.204, 10.149, 18.242], [6.848, 2.759, 23.561], [1.568, 4.64, 20.345], [1.601, 4.052, 23.933], [3.348, 1.284, 22.172], [1.848, 8.522, 17.608], [10.346, 9.258, 21.975], [3.348, 2.758, 23.559], [6.881, 3.747, 19.857], [10.265, 3.856, 19.874], [8.609, 2.65, 20.218], [5.45, 6.958, 15.144], [8.598, 1.613, 23.985], [3.348, 6.535, 22.173], [6.849, 6.534, 22.173], [8.597, 9.302, 23.933], [8.598, 5.422, 22.46], [8.591, 10.435, 20.339], [10.349, 6.536, 22.169], [1.597, 1.611, 23.983], [3.435, 4.056, 19.879], [7.281, 10.166, 17.991], [5.48, 0.133, 20.138], [1.676, 0.792, 18.492], [3.348, 8.008, 23.56], [5.098, 1.612, 23.985], [1.38, 10.424, 20.25], [8.623, 5.177, 20.308], [10.348, 1.285, 22.173], [6.919, 5.175, 18.388], [3.53, 0.475, 15.21], [5.099, 6.862, 23.985], [3.273, 9.186, 16.319], [6.847, 9.257, 21.977], [10.347, 4.009, 21.979], [1.29, 0.489, 16.387], [6.759, 9.141, 19.823], [10.391, 8.932, 19.94], [6.85, 8.007, 23.56], [0.944, 7.314, 19.818], [7.411, 8.68, 12.465], [5.094, 4.052, 23.934], [8.595, 4.054, 23.935], [3.594, 10.483, 17.891], [6.848, 1.285, 22.173], [6.995, 2.212, 18.397], [8.6, 6.861, 23.985], [5.098, 0.171, 22.46], [8.559, 7.907, 19.898], [2.905, 2.328, 18.9], [3.348, 4.008, 21.975], [5.226, 6.416, 18.463], [8.704, 1.178, 18.808], [1.597, 0.172, 22.458], [5.166, 5.215, 20.279], [5.098, 5.422, 22.461], [5.097, 9.302, 23.933], [8.597, 0.173, 22.46], [6.848, 4.007, 21.977], [0.078, 2.185, 18.688], [4.98, 1.421, 18.517], [1.596, 9.302, 23.931], [10.263, 5.135, 18.325], [6.021, 9.325, 15.452], [3.348, 9.256, 21.976], [10.348, 2.758, 23.561], [8.605, 6.405, 18.574], [1.597, 5.422, 22.461], [1.597, 6.862, 23.985], [6.141, 1.563, 14.264], [5.09, 2.787, 19.992], [2.441, 7.46, 13.391], [4.173, 4.237, 11.271], [3.872, 0.149, 12.355], [5.535, 5.107, 15.807], [3.6, 4.653, 12.941], [5.303, 7.846, 19.713], [9.942, 7.513, 17.437], [7.04, 7.592, 17.71], [7.461, 9.005, 16.509], [1.613, 8.468, 15.076], [4.797, 2.46, 16.825], [0.203, 9.123, 16.439], [3.296, 5.647, 18.571], [0.89, 3.364, 15.29], [1.253, 0.948, 13.314], [1.725, 8.881, 12.225], [5.014, 10.48, 13.999], [5.696, 4.074, 13.204], [8.943, 9.595, 15.7], [5.345, 3.207, 15.114], [2.008, 1.776, 14.89], [1.406, 6.477, 18.093], [1.842, 5.69, 16.347]]}, "structure_after_r2SCAN": {"cell_angstrom": [10.5, 10.5, 29.0], "elements": "O O Si O O O O O O O Si O O O Si Si O O Si Si O O Si Si O O Si O Si Si O Si Si Si Si Si O Si Si O Si O Si O O O O O Si O O O O O O Si O O O O O O O Si O O Si O O O O O Hf O O Hf O O O O O Hf Hf Hf O Hf O O O O Hf O O O Hf O O Hf Hf O O O O O O O Hf O O O Hf Hf Hf O O O O O O O O Hf O O O Hf Hf Hf O Hf O Hf O O Hf O O O O Hf Hf Hf O O O Sn O O O Ti O O O Ti O O Sn O O O O Sn O O Sn Sn Sn O", "tags": "010111010010110100001001011111000111000000000101000011110111110111111000211212212211112222212211112211211212211121122121221121121222211211221221111111111111111111111111", "positions_angstrom": [[8.918, 8.432, 8.193], [4.603, 7.475, 16.814], [9.775, 1.052, 6.959], [8.102, 10.202, 9.849], [9.439, 8.169, 10.828], [5.786, 0.232, 10.769], [4.837, 8.443, 7.791], [8.112, 4.944, 13.75], [6.283, 1.078, 8.407], [0.777, 1.049, 6.372], [6.438, 7.78, 11.531], [5.702, 6.305, 5.363], [0.669, 0.345, 10.87], [4.633, 6.408, 9.708], [7.134, 6.383, 6.235], [0.859, 10.25, 12.382], [3.78, 4.45, 5.108], [2.109, 9.531, 5.247], [1.842, 8.138, 6.089], [5.511, 2.351, 7.761], [6.429, 6.324, 12.204], [2.535, 3.349, 7.062], [4.111, 5.93, 5.758], [8.564, 3.384, 10.235], [6.579, 3.515, 7.539], [4.204, 6.167, 13.84], [0.339, 1.522, 9.835], [2.581, 4.565, 9.359], [7.026, 4.844, 12.563], [8.405, 8.637, 9.675], [4.159, 5.885, 7.382], [8.142, 3.76, 7.261], [2.794, 3.078, 8.631], [1.06, 4.957, 15.205], [9.097, 8.473, 12.401], [8.851, 6.227, 14.396], [8.94, 2.442, 6.66], [2.239, 0.499, 5.945], [9.228, 8.556, 6.603], [8.087, 7.658, 5.833], [5.133, 6.892, 8.226], [8.111, 5.044, 6.236], [3.501, 2.99, 5.797], [4.367, 2.756, 8.83], [4.866, 2.257, 6.287], [10.035, 2.758, 10.547], [2.849, 6.98, 5.44], [7.918, 4.424, 11.283], [3.508, 9.333, 8.12], [3.264, 0.193, 7.226], [6.653, 6.576, 7.777], [2.259, 8.384, 7.658], [7.012, 7.838, 10.015], [9.861, 9.792, 12.878], [1.785, 5.45, 13.788], [4.45, 9.895, 11.06], [0.204, 7.961, 6.145], [9.539, 7.183, 13.267], [7.506, 2.182, 10.347], [2.807, 6.216, 11.648], [4.959, 8.414, 11.565], [3.528, 3.156, 14.237], [8.663, 4.085, 8.772], [6.939, 0.79, 9.841], [3.553, 9.735, 9.704], [10.047, 5.601, 15.272], [3.5, 5.421, 10.398], [1.767, 2.034, 9.258], [7.66, 7.11, 15.084], [9.102, 10.183, 6.35], [2.8, 1.732, 5.014], [9.939, 0.973, 8.579], [10.561, 7.931, 23.617], [4.222, 8.516, 14.3], [10.403, 10.071, 18.299], [7.061, 2.683, 23.619], [1.772, 4.588, 20.396], [1.814, 3.976, 23.991], [3.561, 1.208, 22.229], [2.049, 8.47, 17.621], [10.559, 9.182, 22.033], [3.561, 2.682, 23.617], [7.082, 3.677, 19.917], [10.471, 3.799, 19.936], [8.814, 2.586, 20.266], [5.581, 6.914, 15.157], [8.811, 1.537, 24.043], [3.561, 6.459, 22.231], [7.062, 6.458, 22.231], [8.81, 9.226, 23.991], [8.811, 5.346, 22.518], [8.812, 10.372, 20.4], [10.562, 6.46, 22.227], [1.81, 1.535, 24.041], [3.633, 4.006, 19.935], [7.506, 10.066, 18.063], [5.681, 0.072, 20.176], [1.869, 0.745, 18.545], [3.561, 7.932, 23.618], [5.311, 1.536, 24.043], [1.591, 10.364, 20.293], [8.829, 5.113, 20.347], [10.56, 1.209, 22.23], [7.126, 5.09, 18.425], [3.628, 0.455, 15.214], [5.312, 6.786, 24.043], [3.472, 9.153, 16.364], [7.06, 9.181, 22.034], [10.56, 3.933, 22.037], [1.417, 0.464, 16.441], [6.981, 9.096, 19.91], [10.605, 8.871, 20.01], [7.062, 7.931, 23.618], [1.147, 7.256, 19.838], [7.454, 8.679, 12.47], [5.307, 3.977, 23.992], [8.808, 3.978, 23.993], [3.789, 10.443, 17.909], [7.061, 1.209, 22.231], [7.184, 2.121, 18.471], [8.813, 6.785, 24.043], [5.311, 0.096, 22.518], [8.765, 7.85, 19.883], [3.103, 2.268, 18.963], [3.561, 3.932, 22.033], [5.435, 6.338, 18.475], [8.912, 1.119, 18.87], [1.81, 0.096, 22.516], [5.366, 5.16, 20.308], [5.311, 5.346, 22.519], [5.31, 9.226, 23.991], [8.81, 0.097, 22.518], [7.061, 3.931, 22.035], [0.286, 2.123, 18.759], [5.168, 1.37, 18.585], [1.809, 9.226, 23.989], [10.473, 5.066, 18.372], [6.107, 9.365, 15.546], [3.561, 9.18, 22.034], [10.561, 2.682, 23.619], [8.806, 6.331, 18.594], [1.81, 5.346, 22.519], [1.81, 6.786, 24.043], [6.226, 1.552, 14.248], [5.284, 2.732, 20.055], [2.539, 7.468, 13.402], [4.153, 4.226, 11.319], [3.934, 0.13, 12.393], [5.695, 5.073, 15.823], [3.643, 4.634, 13.014], [5.568, 7.774, 19.702], [10.164, 7.411, 17.442], [7.252, 7.463, 17.624], [7.595, 8.967, 16.543], [1.777, 8.435, 15.099], [4.996, 2.414, 16.873], [0.37, 9.058, 16.497], [3.486, 5.586, 18.586], [0.967, 3.33, 15.295], [1.306, 0.958, 13.338], [1.758, 8.89, 12.266], [5.12, 10.459, 14.017], [5.753, 4.075, 13.229], [9.108, 9.507, 15.746], [5.448, 3.176, 15.147], [2.083, 1.735, 14.936], [1.598, 6.415, 18.113], [1.96, 5.629, 16.35]]}, "run_times": ["melt and quench of 2 cells with the learned potential PET-MAD, 64 runs (168 atoms): 2,033 to 5,583 s each on 4 vCPUs (AMD EPYC, Intel Xeon).", "r²SCAN relaxation, 127 runs (168 atoms): 109 to 1,089 s each on 16 vCPUs (AMD EPYC, Intel Xeon).", "HSE06 single point, 3 runs (168 atoms): 490 to 1,494 s each on 16 vCPUs (AMD EPYC, Intel Xeon)."]}